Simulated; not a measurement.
{"subject": "A step of wet etching: the Si–Si bond of Si(OSiH₃)₃–SiH₃, attacked in water by peracetic acid, as an oxidant, with 3 further water molecules", "context": "The cluster is a free molecule that stands for one site of silicon under its native oxide, with no lattice to hold it. The etchant is met in mixtures of HF, H₂O₂ and acetic acid. Clusters and etchants are crossed systematically, so this needn't be a workable etch, and one step's rate isn't a film's etch rate.", "cluster_smiles": "[SiH3]O[Si:1](O[SiH3])(O[SiH3])[SiH3:2]", "etchant_smiles": "[OH:3][O:4]C(C)=O", "numbered_atoms": "1 is the centre, 2 leaves it, and 3 or an atom like it attacks, and parts from 4. Protons on N, O, S and halogens are free to move, so the names are of the starting forms.", "total_charge": 0, "method": {"search": "A learned potential (OrbMol-v2), with a correction for the solvent that we fitted to DFT, searched at random for the complexes, intermediates and saddles, with protons passing directly or by way of the other molecules. It kept only paths on which the named etchant breaks the named bond, though a water may bind the centre too, and which leave the cluster's other bonds whole. So an attack by another of the molecules, on another bond or on a capping group may be faster. Most of that search ran on a quicker network that we taught to copy the potential, which then refined the lowest. All structures are closed shells, so no path by way of radicals, or of the solid's own electrons and holes, was searched.", "structures_and_vibrations": "B3LYP-D4 in PySCF, in a C-PCM continuum of water with SMD's radii (but at least 2 Å for metals), then converged the lowest candidates, followed each saddle downhill to both its ends by relaxations in short steps, and gave the vibrations, by differences of its forces. Its basis is def2-SVP on H to F, and def2-TZVP on heavier atoms without the main groups' f functions, with diffuse functions on N, chalcogens and halogens. Every structure, vibration and energy here is from DFT or beyond. ", "energies": "Final energies are single points by PySCF, in the def2-TZVPD basis with density fitting, in SMD's continuum of water at 25 °C, with SMD18's radii for Br and I and at least 2 Å for each metal. Elements past Kr have def2's scalar-relativistic core potentials, and there is no other relativity, no spin–orbit coupling and no counterpoise correction. The second continuum is C-PCM, with 1.2 times the van der Waals radii (1.32 Å for H, and at least 2.4 Å for metals) and no surface tensions. The values in a vacuum are on the same structures. There most ions with two or more negative charges don't bind their last electrons, which only the basis holds in. CCSD(T) is a composite estimate of its basis limit in a vacuum, with ωB97M-V's solvation energy added: Hartree–Fock in quadruple zeta, MP2's correlation extrapolated from triple and quadruple zeta (both by PySCF), and Psi4's DLPNO-CCSD(T) less its local MP2 in triple zeta, with its normal cut-offs, but for a tight one on pairs and looser ones on triples. The bases are jun-cc-pV(n+d)Z for H, B to F and Al to Cl, cc-pwCVnZ for the d block, and aug-cc-pwCVnZ less its highest diffuse shell for the heavier p block, with core potentials from Cu on. The d block's outer cores and the heavier p block's d shells are correlated, and other cores are frozen. On 14 small reactions of ours, the local approximation was 0.014 eV (0.6% of their mean size) from canonical CCSD(T) on average, and at most 0.04 eV (3%), and bound every complex a little too weakly.", "charges_and_bond_orders": "Charges, Wiberg's bond orders (both in intrinsic atomic orbitals) and frontier levels are ωB97M-V's in SMD. Atoms are numbered by their lines in that point's own structure, and angles are in degrees.", "free_energies": "A free energy adds to each method's energy the zero-point and thermal terms of a rigid rotor and harmonic oscillator, with Grimme's free-rotor entropy for soft modes, at 1 mol/L. Each state is the lowest arrangement that was found for it, with no symmetry number or entropy of conformers, so values are for one bond. Changes of conformer and of hydrogen bonds, the moves of protons away from an intermediate's centre or within the reactants' and products' complexes, and a metal's uptake of water are all taken to be fast.", "barriers_and_rates": "The barrier is the largest rise in free energy along the path, from the separate reactants, their complex, or any intermediate that is reached before that rise's top. B3LYP-D4, with estimated thermal terms, judges which minima off the path are so reached. But where such a minimum seemed deep enough to raise the barrier, and its way in lay within about 30 kJ/mol of that top, ωB97M-V at 25 °C settles it for all methods. Every method's barrier is along the path that is lowest by ωB97M-V, which needn't be its own lowest. Rates are Eyring's, with no tunnelling or recrossing. The continuum is that of pure water at 25 °C at every temperature, which is a rough stand-in for a hot or concentrated bath, and its own entropy is counted in the energy. Bringing molecules together costs a gas's entropy here, so a barrier from the separate reactants probably grows too fast with temperature, by roughly 15 kJ/mol in 100 K, and these rates give no reliable activation energy."}, "known_errors": "These calculations missed their check against measurements, in every method. On 31 measured rates of molecules in water, ωB97M-V's barriers are 13 kJ/mol (17%) off on average, which is over a hundredfold in rate. It orders 49 of 53 clearly different pairs of molecules' rates rightly, but its differences are about as far off as the measured ones are large. Against 19 etch rates of Si, Ge and their compounds, each taken as one site's barrier, it's 27 kJ/mol (30%) off, and orders only 16 of 21 clear pairs rightly, so it doesn't predict selectivities. Its 22 activation energies are 30 kJ/mol (51%) too low on average. No molecule tested an oxidation, fluoride's attack on Si, or any bond of Si or Ge but Si–O, and nothing tested HfO₂, ZrO₂, a low-k film or any III–V compound but AlN. For Si–Si and Si–H bonds, ωB97M-V's barriers are 4 kJ/mol (5%) off on average against five etch rates of silicon, in baths with no oxidant. In our oxidations by peroxides, ωB97M-V is on average 14 kJ/mol (about 12% of the barrier) above CCSD(T) at 100 highest saddles whose O–O is over 1.7 Å, by up to 49, but on average level with it at 292 shorter ones. So a barrier with a long O–O is probably too high, and its choice between two mechanisms with unlike O–O lengths is unreliable. The products' complex is the lowest oxidised form that was found, which may lie further steps beyond the last saddle. In our own tests, three new searches in place of the one, with an earlier and less thorough way of following them up, moved 102 barriers by 4 kJ/mol (6%) on average, 13 of them by over 10, and by at most 26. Converging and vibrating the structures again in a triple-zeta basis on every atom moved 21 smaller cases' barriers by 1.2 kJ/mol (1.4%) on average, and by at most 4. The forces leave out the grid's response. Adding it, on a finer grid, moved 34 structures' free energies by 0.3 kJ/mol on average (0.4% of a typical barrier), and by at most 3.", "separate_reactants": {"about": "The zero of every level is the cluster alone at 1 mol/L, and the etchant together with its waters at 1 mol/L, each in the continuum.", "cluster": {"centre": "Si3", "centre's_charge": 1.52, "centre's_neighbours": [{"atoms": "Si3–Si4", "group": "SiH₃, which leaves", "length_ang": 2.328, "bond_order": 0.92, "charge": 0.35}, {"atoms": "Si3–O2", "group": "O(Si)", "length_ang": 1.635, "bond_order": 0.73, "charge": -1.01, "hydrogen_bonds_accepted": 0, "angle_from_the_leaving_atom": 110}, {"atoms": "Si3–O5", "group": "O(Si)", "length_ang": 1.635, "bond_order": 0.73, "charge": -1.01, "hydrogen_bonds_accepted": 0, "angle_from_the_leaving_atom": 110}, {"atoms": "Si3–O7", "group": "O(Si)", "length_ang": 1.635, "bond_order": 0.73, "charge": -1.01, "hydrogen_bonds_accepted": 0, "angle_from_the_leaving_atom": 110}], "highest_filled_eV": -10.285, "lowest_empty_eV": 0.799, "imaginary_modes_counted_as_real_per_cm": ["11i"]}, "etchant_with_its_waters": {"molecules": "C₂H₄O₃ + 3 H₂O", "highest_filled_eV": -11.032}}, "mechanism": "oxidation in several steps", "lowest_path_found": [{"point": "the reactants' complex", "molecules": "Si₅H₁₂O₃ + C₂H₄O₃ + 3 H₂O", "free_energy_at_25_C_kJ_per_mol": {"ωB97M-V": 26.6, "PBE0-D3(BJ)": 25.4, "r²SCAN-D4": 26.7, "LC-ωPBE-D3(BJ)": 24.3, "ωB97M-V in C-PCM": 36.3}, "energy_without_thermal_terms_by_ωB97M-V_kJ_per_mol": -42.4, "centre": "Si3", "centre's_charge": 1.52, "centre's_neighbours": [{"atoms": "Si3–Si8", "group": "SiH₃, which leaves", "length_ang": 2.331, "bond_order": 0.91, "charge": 0.33}, {"atoms": "Si3–O2", "group": "O(Si)", "length_ang": 1.632, "bond_order": 0.73, "charge": -1.0, "hydrogen_bonds_accepted": 0, "angle_from_the_leaving_atom": 111}, {"atoms": "Si3–O4", "group": "O(Si)", "length_ang": 1.643, "bond_order": 0.71, "charge": -1.0, "hydrogen_bonds_accepted": 1, "angle_from_the_leaving_atom": 109}, {"atoms": "Si3–O6", "group": "O(Si)", "length_ang": 1.632, "bond_order": 0.74, "charge": -1.0, "hydrogen_bonds_accepted": 0, "angle_from_the_leaving_atom": 111}]}, {"point": "saddle 1", "what": "Between the two ends of its descents, Si3–O9 forms and H36 moves from O9 to O15.", "unstable_mode_per_cm": "218i", "that_mode_mostly_changes": ["O9–H36", "O15–H36"], "free_energy_at_25_C_kJ_per_mol": {"ωB97M-V": 71.4, "PBE0-D3(BJ)": 73.7, "r²SCAN-D4": 65.4, "LC-ωPBE-D3(BJ)": 71.5, "ωB97M-V in C-PCM": 82.9}, "energy_without_thermal_terms_by_ωB97M-V_kJ_per_mol": 7.3, "note": "By ωB97M-V, with the thermal terms, it lies under a neighbouring minimum, and so is no barrier from that side.", "centre": "Si3", "centre's_charge": 1.47, "centre's_neighbours": [{"atoms": "Si3–Si8", "group": "SiH₃, which leaves", "length_ang": 2.335, "bond_order": 0.9, "charge": 0.33}, {"atoms": "Si3–O2", "group": "O(Si)", "length_ang": 1.707, "bond_order": 0.61, "charge": -1.02, "hydrogen_bonds_accepted": 0, "angle_from_the_leaving_atom": 94}, {"atoms": "Si3–O4", "group": "O(Si)", "length_ang": 1.669, "bond_order": 0.67, "charge": -0.99, "hydrogen_bonds_accepted": 1, "angle_from_the_leaving_atom": 121}, {"atoms": "Si3–O6", "group": "O(Si)", "length_ang": 1.654, "bond_order": 0.71, "charge": -1.0, "hydrogen_bonds_accepted": 0, "angle_from_the_leaving_atom": 123}, {"atoms": "Si3–O9", "group": "O(O)", "length_ang": 2.157, "bond_order": 0.26, "charge": -0.46, "hydrogen_bonds_accepted": 1, "angle_from_the_leaving_atom": 86}], "other_changing_bonds": [{"atoms": "O9–H36", "length_ang": 1.301, "bond_order": 0.34}, {"atoms": "O15–H36", "length_ang": 1.132, "bond_order": 0.5}]}, {"point": "intermediate 1", "what": "an adduct", "molecules": "Si₅C₂H₁₅O₆⁻ + H₃O⁺ + 2 H₂O", "free_energy_at_25_C_kJ_per_mol": {"ωB97M-V": 72.0, "PBE0-D3(BJ)": 72.7, "r²SCAN-D4": 57.2, "LC-ωPBE-D3(BJ)": 75.5, "ωB97M-V in C-PCM": 83.7}, "energy_without_thermal_terms_by_ωB97M-V_kJ_per_mol": -1.4, "centre": "Si3", "centre's_charge": 1.5, "centre's_neighbours": [{"atoms": "Si3–Si8", "group": "SiH₃, which leaves", "length_ang": 2.366, "bond_order": 0.84, "charge": 0.3}, {"atoms": "Si3–O2", "group": "O(Si)", "length_ang": 1.668, "bond_order": 0.67, "charge": -1.0, "hydrogen_bonds_accepted": 0, "angle_from_the_leaving_atom": 122}, {"atoms": "Si3–O4", "group": "O(Si)", "length_ang": 1.667, "bond_order": 0.68, "charge": -1.01, "hydrogen_bonds_accepted": 0, "angle_from_the_leaving_atom": 126}, {"atoms": "Si3–O6", "group": "O(Si)", "length_ang": 1.785, "bond_order": 0.49, "charge": -1.01, "hydrogen_bonds_accepted": 1, "angle_from_the_leaving_atom": 86}, {"atoms": "Si3–O9", "group": "O(O)", "length_ang": 1.822, "bond_order": 0.5, "charge": -0.54, "hydrogen_bonds_accepted": 0, "angle_from_the_leaving_atom": 83}]}, {"point": "saddle 2", "what": "Between the two ends of its descents, Si8–O9 forms, Si3–Si8 breaks, O9–O10 breaks, H33 moves from O14 to O15 and H35 moves from O15 to O13.", "unstable_mode_per_cm": "417i", "that_mode_mostly_changes": ["O9–O10", "Si8–O9"], "free_energy_at_25_C_kJ_per_mol": {"ωB97M-V": 85.5, "PBE0-D3(BJ)": 77.7, "r²SCAN-D4": 46.8, "LC-ωPBE-D3(BJ)": 100.3, "ωB97M-V in C-PCM": 96.8}, "energy_without_thermal_terms_by_ωB97M-V_kJ_per_mol": 16.6, "centre": "Si3", "centre's_charge": 1.56, "centre's_neighbours": [{"atoms": "Si3–Si8", "group": "SiH₃, which leaves", "length_ang": 2.42, "bond_order": 0.71, "charge": 0.32}, {"atoms": "Si3–O2", "group": "O(Si)", "length_ang": 1.664, "bond_order": 0.67, "charge": -1.0, "hydrogen_bonds_accepted": 0, "angle_from_the_leaving_atom": 123}, {"atoms": "Si3–O4", "group": "O(Si)", "length_ang": 1.662, "bond_order": 0.68, "charge": -1.01, "hydrogen_bonds_accepted": 0, "angle_from_the_leaving_atom": 126}, {"atoms": "Si3–O6", "group": "O(Si)", "length_ang": 1.756, "bond_order": 0.52, "charge": -1.0, "hydrogen_bonds_accepted": 1, "angle_from_the_leaving_atom": 86}, {"atoms": "Si3–O9", "group": "O(O)", "length_ang": 1.749, "bond_order": 0.58, "charge": -0.54, "hydrogen_bonds_accepted": 0, "angle_from_the_leaving_atom": 74}], "other_changing_bonds": [{"atoms": "Si8–O9", "length_ang": 2.572, "bond_order": 0.15}, {"atoms": "O9–O10", "length_ang": 1.601, "bond_order": 0.76}, {"atoms": "O14–H33", "length_ang": 1.062, "bond_order": 0.59}, {"atoms": "O15–H33", "length_ang": 1.431, "bond_order": 0.24}]}, {"point": "the products' complex", "molecules": "Si₅H₁₂O₄ + C₂H₄O₂ + 3 H₂O", "free_energy_at_25_C_kJ_per_mol": {"ωB97M-V": -522.0, "PBE0-D3(BJ)": -497.7, "r²SCAN-D4": -507.2, "LC-ωPBE-D3(BJ)": -513.3, "ωB97M-V in C-PCM": -514.4}, "energy_without_thermal_terms_by_ωB97M-V_kJ_per_mol": -596.8, "centre": "Si3", "centre's_charge": 1.94, "centre's_neighbours": [{"atoms": "Si3–Si8", "group": "SiH₃(O), which leaves", "length_ang": 3.074, "bond_order": 0, "charge": 1.02}, {"atoms": "Si3–O2", "group": "O(Si)", "length_ang": 1.612, "bond_order": 0.75, "charge": -1.0, "hydrogen_bonds_accepted": 0}, {"atoms": "Si3–O4", "group": "O(Si)", "length_ang": 1.625, "bond_order": 0.72, "charge": -1.0, "hydrogen_bonds_accepted": 1}, {"atoms": "Si3–O6", "group": "O(Si)", "length_ang": 1.615, "bond_order": 0.74, "charge": -1.01, "hydrogen_bonds_accepted": 0}, {"atoms": "Si3–O9", "group": "O(Si)", "length_ang": 1.628, "bond_order": 0.72, "charge": -1.0, "hydrogen_bonds_accepted": 1}], "imaginary_modes_counted_as_real_per_cm": ["19i"]}], "barrier": {"at_25_C_kJ_per_mol": {"ωB97M-V": 85.5, "PBE0-D3(BJ)": 77.7, "r²SCAN-D4": 65.4, "LC-ωPBE-D3(BJ)": 100.3, "ωB97M-V in C-PCM": 96.8}, "range_over_the_methods_kJ_per_mol": 34.9, "that_range_as_percent_of_ωB97M-V's_barrier": 41, "by_ωB97M-V_it_runs": "from the separate reactants to saddle 2", "its_parts_by_ωB97M-V_kJ_per_mol": {"energy_in_a_vacuum": 46.8, "the_continuum": -30.3, "zero_point_energy": 2.8, "thermal_enthalpy": -4.4, "minus_T_times_entropy": 70.6}, "the_same_rise_by_the_structures'_B3LYP-D4_kJ_per_mol": 73.8}, "rates": [{"celsius": 25, "barrier_by_ωB97M-V_kJ_per_mol": 85.5, "log10_of_the_rate_per_second_with_1_mol_per_L_of_etchant": {"ωB97M-V": -2.2, "PBE0-D3(BJ)": -0.8, "r²SCAN-D4": 1.3, "LC-ωPBE-D3(BJ)": -4.8, "ωB97M-V in C-PCM": -4.2}, "log10_of_the_dilute_rate_constant_from_the_separate_reactants_by_ωB97M-V_L_per_mol_s": -2.2}, {"celsius": 80, "barrier_by_ωB97M-V_kJ_per_mol": 98.1, "log10_of_the_rate_per_second_with_1_mol_per_L_of_etchant": {"ωB97M-V": -1.6, "PBE0-D3(BJ)": -0.5, "r²SCAN-D4": 1.4, "LC-ωPBE-D3(BJ)": -3.8, "ωB97M-V in C-PCM": -3.3}}], "net_reaction": {"about": "That bond's reaction with the neutral reagent, between separate molecules in the continuum with no explicit water, each at 1 mol/L but for water, which is pure. The path's own products may differ from these, as by taking up water. Against eight measured equilibria, ωB97M-V's net reactions are 28 kJ/mol (109%) too favourable for the four in which HF replaces a borate's OH, and 6 (47%) off on average for the rest.", "smiles": "CC(=O)OO + [SiH3]O[Si]([SiH3])(O[SiH3])O[SiH3] >> CC(=O)O + [SiH3]O[Si](O[SiH3])(O[SiH3])O[SiH3]", "free_energy_at_25_C_kJ_per_mol": {"ωB97M-V": -548.8, "PBE0-D3(BJ)": -520.8, "r²SCAN-D4": -530.1, "LC-ωPBE-D3(BJ)": -538.1, "CCSD(T)": -556.5, "ωB97M-V in C-PCM": -549.7}, "energy_without_thermal_terms_by_ωB97M-V_kJ_per_mol": -555.7}, "starts_in_the_search": 7838, "series": ["Si–SiH₃, with SiH₃ or OSiH₃ on the centre, in which what changes is the number of OSiH₃ groups on the centre", "Si(OSiH₃)₃–SiH₃ with each etchant"], "structures_ang": {"the separate cluster": ["Si -0.172 -2.527 1.183", "O -0.719 -0.987 0.946", "Si -0.663 0.333 -0.017", "Si -2.732 1.400 -0.045", "O -0.246 -0.140 -1.525", "Si 0.985 -0.308 -2.612", "O 0.492 1.341 0.549", "Si 1.853 1.470 1.474", "H -1.317 -3.462 1.093", "H 0.439 -2.609 2.529", "H 0.837 -2.865 0.150", "H -2.665 2.615 -0.897", "H -3.118 1.797 1.334", "H -3.767 0.484 -0.592", "H 2.266 0.104 -1.988", "H 0.702 0.543 -3.791", "H 1.062 -1.728 -3.026", "H 2.901 2.148 0.678", "H 2.318 0.120 1.874", "H 1.544 2.272 2.681"], "the reactants' complex": ["Si -0.733 -1.880 1.612", "O -0.174 -0.987 0.337", "Si 0.379 -1.081 -1.196", "O 0.753 0.444 -1.680", "Si 0.315 1.520 -2.871", "O -0.807 -1.635 -2.170", "Si -2.414 -1.968 -2.352", "Si 2.278 -2.426 -1.330", "O 0.367 3.083 1.154", "O -0.681 2.549 0.340", "C -1.509 1.724 1.013", "C -2.658 1.313 0.144", "O -1.346 1.404 2.174", "O 2.413 1.786 0.210", "O 0.951 1.208 3.774", "O 2.912 0.069 2.247", "H -2.175 -1.612 1.801", "H -0.533 -3.319 1.313", "H 0.025 -1.512 2.826", "H 0.791 1.016 -4.180", "H 0.966 2.807 -2.550", "H -1.156 1.672 -2.902", "H -2.541 -3.126 -3.265", "H -3.003 -2.293 -1.031", "H -3.098 -0.789 -2.931", "H 2.751 -2.510 -2.736", "H 3.356 -1.845 -0.488", "H 1.968 -3.794 -0.838", "H 0.619 0.638 4.484", "H -2.396 1.350 -0.920", "H -3.486 2.018 0.326", "H -2.985 0.306 0.430", "H 2.641 1.115 0.905", "H 1.980 1.275 -0.501", "H 0.177 1.356 3.189", "H 2.687 -0.847 2.028", "H 1.182 2.586 0.792", "H 2.185 0.387 2.839"], "saddle 1": ["Si 2.845 -2.616 -0.938", "O 1.308 -2.132 -1.230", "Si 0.216 -1.020 -0.532", "O 1.237 -0.381 0.623", "Si 1.517 -0.463 2.250", "O 0.036 -0.036 -1.849", "Si 0.729 0.027 -3.343", "Si -1.350 -2.654 0.043", "O -1.234 0.415 0.170", "O -1.370 0.255 1.584", "C -2.630 0.433 2.032", "C -2.703 0.151 3.504", "O -3.556 0.761 1.320", "O 2.122 2.141 -0.408", "O -0.441 2.694 -0.148", "O -1.384 3.540 -2.463", "H 2.989 -3.121 0.452", "H 3.814 -1.507 -1.134", "H 3.173 -3.711 -1.884", "H 1.217 0.841 2.883", "H 2.956 -0.766 2.442", "H 0.704 -1.538 2.862", "H 0.344 -1.151 -4.158", "H 0.220 1.257 -3.997", "H 2.206 0.101 -3.252", "H -0.693 -3.670 0.911", "H -1.757 -3.349 -1.211", "H -2.585 -2.195 0.727", "H 2.029 1.224 -0.077", "H -3.191 -0.829 3.633", "H -1.709 0.119 3.966", "H -3.330 0.914 3.985", "H -0.801 3.017 -1.030", "H 2.735 2.574 0.206", "H 0.556 2.606 -0.248", "H -0.822 1.639 0.009", "H -2.349 3.446 -2.512", "H -1.047 2.985 -3.187"], "intermediate 1": ["Si -0.441 3.349 1.348", "O 0.265 2.211 0.413", "Si 0.057 0.794 -0.442", "O 0.354 -0.545 0.505", "Si 1.365 -1.060 1.678", "O 1.727 0.853 -1.069", "Si 2.835 2.059 -0.952", "Si -0.634 0.787 -2.705", "O -1.736 0.684 -0.138", "O -2.078 0.675 1.287", "C -2.475 -0.516 1.734", "C -2.741 -0.479 3.211", "O -2.592 -1.511 1.035", "O 0.640 -3.220 -1.497", "O -1.674 -2.265 -1.421", "O 2.462 -1.562 -1.867", "H -1.813 3.674 0.883", "H 0.389 4.577 1.268", "H -0.499 2.909 2.764", "H 2.757 -0.590 1.461", "H 1.353 -2.544 1.684", "H 0.904 -0.571 3.003", "H 4.019 1.641 -1.748", "H 2.327 3.337 -1.512", "H 3.280 2.297 0.445", "H -2.086 0.687 -3.019", "H 0.047 -0.310 -3.448", "H -0.158 2.062 -3.319", "H 0.830 -3.669 -0.655", "H -1.905 -0.994 3.712", "H -2.809 0.547 3.591", "H -3.665 -1.034 3.424", "H -0.323 -2.794 -1.431", "H 1.391 -2.483 -1.654", "H -1.954 -1.874 -0.556", "H -2.312 -2.973 -1.604", "H 2.210 -0.630 -1.600", "H 2.684 -1.519 -2.810"], "saddle 2": ["Si -0.361 3.306 1.451", "O 0.364 2.189 0.501", "Si 0.126 0.800 -0.385", "O 0.434 -0.544 0.542", "Si 1.430 -1.041 1.737", "O 1.720 0.862 -1.118", "Si 2.832 2.079 -1.103", "Si -0.717 0.820 -2.653", "O -1.615 0.703 -0.246", "O -2.151 0.705 1.262", "C -2.527 -0.485 1.678", "C -2.901 -0.475 3.138", "O -2.555 -1.500 0.989", "O 0.673 -3.252 -1.409", "O -1.627 -2.294 -1.416", "O 2.474 -1.584 -1.889", "H -1.696 3.689 0.928", "H 0.506 4.510 1.465", "H -0.503 2.808 2.841", "H 2.809 -0.522 1.553", "H 1.465 -2.524 1.725", "H 0.922 -0.580 3.054", "H 3.935 1.663 -2.005", "H 2.256 3.349 -1.610", "H 3.392 2.309 0.251", "H -2.161 0.693 -2.979", "H -0.005 -0.243 -3.417", "H -0.269 2.127 -3.222", "H 0.863 -3.640 -0.537", "H -2.042 -0.875 3.701", "H -3.122 0.537 3.501", "H -3.761 -1.141 3.297", "H -0.298 -2.825 -1.379", "H 1.410 -2.522 -1.609", "H -1.920 -1.887 -0.559", "H -2.263 -3.003 -1.598", "H 2.215 -0.654 -1.641", "H 2.664 -1.562 -2.840"], "the products' complex": ["Si 1.183 2.679 0.625", "O 0.787 1.075 0.630", "Si -0.199 -0.074 1.183", "O 0.155 -1.479 0.446", "Si 1.468 -2.460 0.154", "O -0.061 -0.243 2.783", "Si 0.720 0.054 4.205", "Si -3.231 0.239 1.582", "O -1.744 0.304 0.837", "O 0.743 1.578 -2.568", "C 1.470 0.583 -2.536", "C 2.960 0.665 -2.382", "O 1.010 -0.648 -2.613", "O -1.555 -0.931 -2.896", "O -2.076 -2.745 -0.882", "O -1.921 1.581 -1.809", "H 1.323 3.139 2.028", "H 2.469 2.830 -0.085", "H 0.119 3.459 -0.045", "H 2.665 -1.633 -0.109", "H 1.138 -3.314 -1.004", "H 1.697 -3.299 1.354", "H 0.941 -1.238 4.894", "H -0.128 0.935 5.039", "H 2.018 0.713 3.929", "H -3.216 1.094 2.791", "H -4.217 0.742 0.602", "H -3.534 -1.162 1.954", "H -1.436 -2.342 -0.265", "H 3.312 1.685 -2.575", "H 3.459 -0.053 -3.048", "H 3.212 0.387 -1.346", "H -0.008 -0.705 -2.715", "H -1.826 -1.593 -2.216", "H -1.892 -0.068 -2.559", "H -2.934 -2.684 -0.435", "H -0.974 1.653 -2.066", "H -1.896 1.275 -0.885"]}, "run_times": ["search by a learned potential (OrbMol-v2) plus a model of solvation (38 atoms): 1,021 s on 32 vCPUs (AMD EPYC).", "convergence of saddles, with the descents to their ends, by B3LYP-D4 in C-PCM water, in PySCF, 2 runs (38 atoms): 1,785 to 2,125 s each on 16 vCPUs (AMD EPYC, Intel Xeon).", "relaxation of the lowest candidates by B3LYP-D4 in C-PCM water, in PySCF, 3 runs (38 atoms): 1,087 to 1,189 s each on 16 vCPUs (AMD EPYC, Intel Xeon).", "vibrations by B3LYP-D4 in C-PCM water, in PySCF, 10 runs (38 atoms): 916 to 1,345 s each on 32 vCPUs (AMD EPYC, Intel Xeon).", "search by a learned potential (OrbMol-v2) plus a model of solvation, 3 runs (18 to 21 atoms): 221 to 634 s each on 16 vCPUs (AMD EPYC, Intel Xeon).", "relaxation of the lowest candidates by B3LYP-D4 in C-PCM water, in PySCF, 2 runs (20 to 21 atoms): 324 to 409 s each on 8 vCPUs (AMD EPYC).", "vibrations by B3LYP-D4 in C-PCM water, in PySCF, 3 runs (18 to 21 atoms): 214 to 614 s each on 16 vCPUs (AMD EPYC).", "relaxation of the lowest candidates by B3LYP-D4 in C-PCM water, in PySCF, 3 runs (8 to 18 atoms): 30 to 246 s each on 4 vCPUs (AMD EPYC).", "search by a learned potential (OrbMol-v2) plus a model of solvation, 2 runs (8 to 9 atoms): 22 to 279 s each on 4 vCPUs (AMD EPYC).", "vibrations by B3LYP-D4 in C-PCM water, in PySCF, 2 runs (8 to 9 atoms): 50 to 58 s each on 4 vCPUs (AMD EPYC).", "def2-TZVPD single points in PySCF, in four functionals in SMD water, and in ωB97M-V also in C-PCM and a vacuum, 5 runs (38 atoms): 1,373 to 1,610 s each on 8 vCPUs (AMD EPYC, Intel Xeon).", "def2-TZVPD single points in PySCF, in four functionals in SMD water, and in ωB97M-V also in C-PCM and a vacuum, 5 runs (8 to 21 atoms): 44 to 406 s each on 4 vCPUs (AMD EPYC)."]}